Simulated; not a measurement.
{"formula": "AgCu3V4O12", "space_group": "Im-3", "property": "Bader charges", "method": {"name": "r²SCAN, with Bader's analysis of the density", "program": "our DFT code", "known_error": "In our tests on over 100 crystals, our DFT code's and VASP's mean charges of an element differed by 0.01 e in the median, and by about 0.3 e at most, in perchlorates, where our DFT code's match a calculation with all the electrons."}, "notes": ["A Bader charge is not an oxidation state: in a salt it's usually smaller, and in an alloy it also counts how the atoms share the space.", "Our own script averages the atoms' charges, and gives any maximum of the density on a bond between two like atoms of a non-metal or metalloid to those atoms.", "Electrons between the atoms, as in an electride, count as an atom's unless the density has a maximum there.", "The remaining notes are on the crystal's structure and ground state.", "The measured crystal that matches it was made under high pressure, and may be only metastable at normal pressure.", "r²SCAN binds monovalent Cu in oxides too weakly against divalent Cu and the metal, by about 0.1 eV for each Cu atom in our test against measurement. So it makes Cu₂O unstable against CuO and Cu, though the real one is stable.", "Without a U, r²SCAN can turn an insulating oxide or halide with moments into a metal.", "r²SCAN can give a metal moments that are too large, or that the real one lacks, and can choose the wrong order."], "values": {"mean_charges_e": {"Ag": 0.77, "Cu": 1.16, "V": 2.25, "O": -1.1}, "mean_basin_volumes_Å3": {"Ag": 14.0, "Cu": 9.1, "V": 6.5, "O": 10.3}}, "structure": {"cell": {"a": 7.252}, "sites": [["Ag", "2a", 0, 0, 0], ["Cu", "6b", 0, 0.5, 0.5], ["V", "8c", 0.25, 0.25, 0.25], ["O", "24g", 0, 0.1875, 0.3053]], "relaxed_in": "r²SCAN", "starting_structure": "a measured one from the Crystallography Open Database"}, "ground_state": {"method": "r²SCAN", "program": "our DFT code", "energy_above_hull_meV_per_atom": 63, "magnetic_order": "ferrimagnetic"}, "run_times": {"this_property": ["Our DFT code, r²SCAN single point with Bader charges (20 atoms, 8×8×8 k-mesh, spin-polarised): 25 s on 16 vCPUs (AMD EPYC)."]}}